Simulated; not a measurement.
{"material": "amorphous SiO₂/largely crystalline HfO₂ with an oxide layer of Ti", "family": "dipole layers between amorphous silica and largely crystalline hafnia", "design": {"dopant": "Ti", "codopant": null, "share": 50}, "added_cations_1e14_per_cm2": {"Ti": 7.26}, "method": "Learned potentials made this structure. NEP89 quenched the two films, and PET-MAD relaxed them, and then, with every mass set to 25 u, melted the middle of the stack at 5000 K, held it at 3200 K for 4.5 ps, cooled it to 1400 K in 9 ps and then to 100 K, and relaxed it. r²SCAN at 500 eV (PAW, Γ point, dipole correction) then relaxed it for up to 12 steps, towards 0.12 eV/Å. Atoms tagged 0 stayed where the potentials put them, and those tagged 2 moved as one body. The undoped stacks' and crystalline oxides' values were calculated beforehand in the DFT code, with the same PAW files. A threshold shift is the vacuum step of a blank, which is the same stack with a layer of HfO₂, less this stack's.", "check_against_measurements": "This method missed its check: for six elements, differences between mean shifts were 0.32 V off, where 0.25 was allowed and predicting no change gives 0.44. That supports a large change's direction, and not its size. The other quantities are unchecked. Measured with Ti alone, in other stacks: about +0.25 V for 1 nm of its oxide (Maeng et al., Applied Physics Letters 96, 082905, 2010).", "limits": "There is no silicon channel, gate metal or fixed charge, and the layer was put at the interface by hand. The potentials have no explicit long-range electrostatics. PET-MAD's energies favour large dipoles more than r²SCAN's do, so it probably exaggerates differences between layers. The slab's free faces can set its gap. The melt's height is fixed by an assumed volume for each oxide, which the added thickness mostly repeats.", "note": "This is one small glass. Its step scatters from glass to glass by 0.6 to 1.2 V, depending on the layer, so only the mean of many is a prediction. A state's shares are as the DFT code divides it among the atoms, and another division would give other shares.", "zero_of_the_shifts": "The blank only adds HfO₂ to HfO₂, which should shift nothing, yet its vacuum step lies 0.26 ± 0.05 V from that of the stack with no layer, for an unknown cause. So the zero of these shifts is unsure by about that much, and those from the blank were mostly more negative than the measured ones. This layer's mean shift is negative from the blank and positive from the stack with no layer, so the calculation doesn't show which way it moves a threshold.", "threshold_shift_of_all_cells_V": {"mean": -0.029, "standard_error": 0.062, "cells": 127, "mean_from_the_stack_with_no_layer": 0.234}, "r2SCAN": {"vacuum_step_hafnia_less_silica_eV": -1.565, "slab_gap_eV": 3.383, "highest_filled_state_shares": {"Si": 0.0, "O": 0.95, "Hf": 0.05, "Ti": 0.0}, "lowest_empty_state_shares": {"Si": 0.01, "O": 0.19, "Hf": 0.02, "Ti": 0.78}, "threshold_shift_V": 0.172, "largest_force_left_eV_per_angstrom": 0.111, "dopants": {"Ti": {"effective_coordination_number": 4.24, "oxygen_bond_angstrom": 1.877, "share_of_its_oxygens_on_Si": 0.19, "share_of_its_oxygens_on_Hf": 0.71}}, "Si_O_Si_bridges": 45, "oxygens_on_one_Si": 6, "O_O_bonds": 0}, "structure_from_the_learned_potentials": {"cell_angstrom": [10.5, 10.5, 29.0], "elements": "Si O O O O O O O O O Si Si O Si O O O O O Si O O Si Si Si O O Si O O O O O Si Si Si Si O O O Si O Si O O Si O Si O O O O O O O Si Si O O Si O Si Si O O Si O O O O O Si Hf Hf O Hf Hf O O O Hf O Hf O O O O O O O O O O O Hf Hf O O O O O O O O O O O Hf O O O Hf O Hf Hf O Hf O O Hf O Hf Hf O O Hf O O Hf O O Hf Hf O Hf O O O Hf O Hf O O Hf O Ti O O Ti Ti Ti O Ti O O O O O O O Ti O Ti O O Ti O O", "tags": "010010000000111110100001100110100011110101010110101010110010011000011110111212122212222222211122112221121221121212111212122211122111212111121221111111111111111111111111", "positions_angstrom": [[1.001, 0.464, 6.306], [0.829, 9.008, 9.828], [0.733, 9.462, 5.679], [10.414, 1.648, 5.964], [3.004, 7.779, 10.858], [9.079, 9.995, 8.643], [3.467, 5.588, 7.518], [7.79, 6.24, 5.318], [2.524, 7.428, 5.693], [0.857, 7.606, 7.631], [3.625, 1.691, 6.769], [9.263, 5.832, 5.9], [10.42, 0.836, 10.332], [4.538, 8.185, 10.624], [8.974, 1.229, 12.479], [2.212, 2.296, 11.76], [7.249, 6.608, 11.637], [1.061, 4.887, 7.867], [1.188, 1.041, 13.853], [0.24, 6.236, 8.26], [2.949, 3.075, 7.256], [9.174, 3.035, 7.997], [0.988, 7.881, 6.028], [8.097, 5.263, 11.435], [1.542, 3.561, 11.017], [4.939, 6.402, 5.37], [7.831, 2.153, 5.94], [2.218, 0.926, 12.637], [0.225, 6.316, 9.852], [4.55, 7.909, 7.45], [4.83, 1.588, 10.441], [6.599, 3.22, 7.997], [0.977, 0.293, 7.912], [2.572, 4.368, 8.13], [9.431, 1.896, 11.043], [0.088, 10.267, 9.154], [0.447, 6.14, 11.453], [7.505, 9.006, 10.474], [10.41, 6.859, 5.308], [5.401, 8.332, 11.984], [3.802, 6.824, 6.485], [8.099, 2.243, 10.16], [9.294, 2.764, 6.374], [7.961, 4.763, 9.867], [5.089, 1.95, 6.102], [7.022, 8.188, 11.798], [2.463, 3.842, 9.679], [7.906, 3.385, 8.974], [10.428, 3.213, 10.988], [3.947, 0.714, 8.003], [3.864, 0.823, 12.927], [9.305, 6.053, 7.525], [1.952, 10.046, 11.869], [6.349, 5.993, 7.48], [1.568, 5.01, 11.772], [5.094, 1.537, 12.046], [7.565, 9.588, 8.974], [6.233, 4.165, 5.543], [0.803, 7.6, 12.065], [6.339, 5.727, 5.873], [6.504, 0.295, 8.748], [4.955, 0.478, 9.244], [1.658, 8.649, 11.161], [2.498, 0.951, 5.858], [7.126, 8.416, 7.954], [6.422, 2.822, 6.41], [9.533, 4.225, 5.648], [9.541, 5.675, 12.025], [5.395, 7.145, 9.705], [5.292, 2.968, 12.761], [4.463, 9.601, 9.885], [5.906, 7.376, 8.185], [1.584, 7.883, 19.519], [1.809, 3.432, 19.488], [7.257, 9.767, 20.059], [8.905, 7.088, 23.263], [5.555, 6.982, 19.795], [1.902, 8.342, 21.679], [3.531, 7.073, 19.574], [1.905, 0.368, 21.874], [3.654, 9.754, 22.163], [5.404, 8.342, 21.681], [9.354, 8.126, 15.762], [0.157, 5.938, 23.687], [3.654, 3.132, 23.634], [8.904, 5.616, 21.877], [0.154, 8.378, 23.636], [5.403, 3.092, 21.678], [7.15, 3.13, 23.633], [7.154, 8.381, 23.638], [3.656, 0.691, 23.687], [8.971, 8.659, 17.552], [1.3, 1.517, 19.5], [6.599, 3.419, 17.235], [3.654, 4.503, 22.163], [0.154, 9.753, 22.165], [0.67, 3.254, 15.327], [4.251, 7.5, 16.266], [0.155, 3.13, 23.632], [7.153, 0.691, 23.692], [1.905, 3.093, 21.678], [5.702, 8.402, 18.433], [1.904, 9.415, 18.278], [3.655, 5.941, 23.69], [2.0, 7.051, 17.53], [8.903, 8.343, 21.681], [5.406, 0.367, 21.873], [5.48, 3.6, 19.162], [1.063, 4.037, 17.674], [5.403, 5.617, 21.874], [8.908, 10.095, 14.96], [7.154, 9.753, 22.167], [5.384, 5.629, 18.265], [1.906, 7.088, 23.261], [5.667, 10.441, 19.027], [0.116, 4.391, 20.097], [2.513, 8.809, 16.437], [8.903, 0.366, 21.878], [3.789, 10.408, 19.814], [5.405, 1.838, 23.261], [7.632, 6.988, 19.73], [8.904, 1.839, 23.263], [5.404, 7.088, 23.263], [7.153, 5.942, 23.687], [3.922, 2.011, 15.352], [0.106, 0.766, 15.488], [7.072, 4.49, 20.035], [0.155, 0.691, 23.688], [1.905, 1.84, 23.261], [6.004, 4.788, 14.917], [6.133, 1.8, 19.202], [8.904, 8.631, 19.524], [7.153, 4.504, 22.162], [7.109, 1.827, 14.748], [0.155, 4.504, 22.162], [7.338, 7.165, 15.976], [0.16, 9.398, 20.092], [10.276, 6.955, 19.454], [8.935, 5.377, 19.53], [1.907, 5.618, 21.871], [2.467, 2.979, 16.311], [3.65, 8.382, 23.633], [8.903, 3.092, 21.679], [5.997, 8.65, 16.394], [1.645, 1.035, 16.764], [4.285, 0.267, 14.994], [8.793, 5.024, 17.622], [3.406, 4.77, 16.502], [7.76, 0.18, 13.464], [6.666, 3.508, 13.833], [3.666, 6.199, 17.463], [4.149, 10.11, 16.911], [2.521, 0.691, 18.567], [10.28, 6.285, 15.705], [6.732, 0.084, 17.202], [5.891, 9.824, 14.784], [0.598, 9.196, 15.776], [6.371, 0.606, 12.353], [7.64, 4.098, 12.449], [9.148, 1.738, 16.674], [10.191, 4.561, 16.257], [7.85, 8.856, 13.013], [7.208, 5.066, 16.281], [3.658, 4.261, 20.002], [3.338, 2.446, 18.197], [7.393, 1.764, 16.616], [8.444, 4.257, 15.294], [3.008, 9.596, 14.665]]}, "structure_after_r2SCAN": {"cell_angstrom": [10.5, 10.5, 29.0], "elements": "Si O O O O O O O O O Si Si O Si O O O O O Si O O Si Si Si O O Si O O O O O Si Si Si Si O O O Si O Si O O Si O Si O O O O O O O Si Si O O Si O Si Si O O Si O O O O O Si Hf Hf O Hf Hf O O O Hf O Hf O O O O O O O O O O O Hf Hf O O O O O O O O O O O Hf O O O Hf O Hf Hf O Hf O O Hf O Hf Hf O O Hf O O Hf O O Hf Hf O Hf O O O Hf O Hf O O Hf O Ti O O Ti Ti Ti O Ti O O O O O O O Ti O Ti O O Ti O O", "tags": "010010000000111110100001100110100011110101010110101010110010011000011110111212122212222222211122112221121221121212111212122211122111212111121221111111111111111111111111", "positions_angstrom": [[1.001, 0.464, 6.306], [0.87, 9.062, 9.862], [0.733, 9.462, 5.679], [10.414, 1.648, 5.964], [3.038, 7.866, 10.947], [9.079, 9.995, 8.643], [3.467, 5.588, 7.518], [7.79, 6.24, 5.318], [2.524, 7.428, 5.693], [0.857, 7.606, 7.631], [3.625, 1.691, 6.769], [9.263, 5.832, 5.9], [10.448, 0.897, 10.283], [4.572, 8.255, 10.671], [9.111, 1.322, 12.454], [2.226, 2.334, 11.666], [7.289, 6.641, 11.685], [1.061, 4.887, 7.867], [1.438, 1.303, 13.916], [0.24, 6.236, 8.26], [2.949, 3.075, 7.256], [9.174, 3.035, 7.997], [0.988, 7.881, 6.028], [8.114, 5.276, 11.427], [1.566, 3.63, 10.986], [4.939, 6.402, 5.37], [7.831, 2.153, 5.94], [2.319, 1.024, 12.607], [0.235, 6.36, 9.847], [4.55, 7.909, 7.45], [4.923, 1.709, 10.354], [6.599, 3.22, 7.997], [0.977, 0.293, 7.912], [2.572, 4.368, 8.13], [9.484, 1.967, 11.0], [0.09, 10.282, 9.155], [0.459, 6.183, 11.447], [7.521, 9.014, 10.465], [10.41, 6.859, 5.308], [5.468, 8.4, 12.017], [3.802, 6.824, 6.485], [8.116, 2.256, 10.155], [9.294, 2.764, 6.374], [7.955, 4.78, 9.857], [5.089, 1.95, 6.102], [7.082, 8.232, 11.812], [2.518, 3.909, 9.68], [7.906, 3.385, 8.974], [10.457, 3.292, 10.9], [3.947, 0.714, 8.003], [3.97, 0.948, 12.781], [9.305, 6.053, 7.525], [1.913, 10.103, 11.98], [6.349, 5.993, 7.48], [1.593, 5.065, 11.76], [5.157, 1.778, 11.956], [7.565, 9.588, 8.974], [6.233, 4.165, 5.543], [0.797, 7.643, 12.075], [6.339, 5.727, 5.873], [6.504, 0.295, 8.748], [4.969, 0.518, 9.238], [1.673, 8.716, 11.216], [2.498, 0.951, 5.858], [7.126, 8.416, 7.954], [6.422, 2.822, 6.41], [9.533, 4.225, 5.648], [9.56, 5.69, 12.007], [5.397, 7.213, 9.72], [5.183, 3.252, 12.607], [4.467, 9.69, 9.968], [5.906, 7.376, 8.185], [2.205, 8.254, 19.452], [2.427, 3.782, 19.367], [7.905, 10.197, 19.966], [9.565, 7.512, 23.156], [6.179, 7.436, 19.757], [2.561, 8.766, 21.572], [4.147, 7.45, 19.561], [2.564, 0.792, 21.766], [4.314, 10.179, 22.055], [6.064, 8.767, 21.574], [9.765, 8.419, 15.699], [0.817, 6.362, 23.579], [4.314, 3.556, 23.526], [9.564, 6.04, 21.77], [0.814, 8.802, 23.528], [6.062, 3.516, 21.57], [7.81, 3.554, 23.526], [7.813, 8.805, 23.531], [4.315, 1.116, 23.58], [9.396, 9.043, 17.475], [1.855, 1.882, 19.441], [7.182, 3.941, 17.104], [4.314, 4.927, 22.055], [0.814, 10.177, 22.058], [1.455, 4.011, 15.085], [4.787, 7.736, 16.264], [0.815, 3.554, 23.524], [7.813, 1.115, 23.585], [2.564, 3.517, 21.57], [6.231, 8.847, 18.391], [2.525, 9.712, 18.137], [4.315, 6.365, 23.582], [2.567, 7.267, 17.555], [9.563, 8.767, 21.574], [6.066, 0.791, 21.766], [6.156, 4.048, 19.015], [1.634, 4.312, 17.574], [6.063, 6.041, 21.767], [9.257, 10.267, 14.841], [7.814, 10.177, 22.06], [6.028, 6.054, 18.278], [2.566, 7.512, 23.154], [6.293, 10.851, 19.006], [0.779, 4.822, 19.99], [2.992, 8.965, 16.318], [9.563, 0.79, 21.771], [4.396, 10.799, 19.716], [6.065, 2.262, 23.154], [8.241, 7.374, 19.68], [9.564, 2.263, 23.155], [6.063, 7.512, 23.156], [7.812, 6.366, 23.58], [4.374, 2.233, 15.17], [0.454, 0.919, 15.559], [7.754, 4.821, 19.927], [0.815, 1.115, 23.58], [2.565, 2.264, 23.153], [6.55, 5.012, 14.763], [6.847, 2.212, 18.774], [9.537, 9.011, 19.436], [7.812, 4.928, 22.055], [7.375, 2.161, 14.835], [0.815, 4.928, 22.054], [7.826, 7.489, 15.864], [0.8, 9.8, 19.981], [10.879, 7.364, 19.354], [9.573, 5.764, 19.394], [2.567, 6.042, 21.763], [2.985, 3.307, 16.183], [4.31, 8.806, 23.525], [9.563, 3.516, 21.571], [6.445, 8.981, 16.342], [2.038, 1.466, 16.704], [4.637, 0.455, 14.809], [9.398, 5.51, 17.492], [4.111, 4.968, 16.633], [7.912, 0.3, 13.467], [6.624, 3.554, 13.742], [4.26, 6.458, 17.521], [4.562, 10.324, 16.643], [3.025, 1.04, 18.463], [10.965, 6.796, 15.589], [7.124, 0.369, 17.095], [6.304, 10.079, 14.672], [1.022, 9.503, 15.844], [6.492, 1.013, 12.458], [7.704, 4.054, 12.399], [9.526, 1.996, 16.614], [10.865, 5.071, 16.092], [7.949, 9.015, 12.933], [7.852, 5.424, 16.042], [4.297, 4.628, 19.843], [3.895, 2.685, 18.097], [7.764, 2.124, 16.681], [9.194, 4.738, 15.162], [3.365, 9.719, 14.52]]}, "run_times": ["melt and quench of 2 cells with the learned potential PET-MAD, 64 runs (168 atoms): 2,288 to 5,323 s each on 4 vCPUs (AMD EPYC, Intel Xeon).", "r²SCAN relaxation, 128 runs (168 atoms): 71 to 881 s each on 16 vCPUs (AMD EPYC, Intel Xeon).", "HSE06 single point, 4 runs (168 atoms): 429 to 846 s each on 16 vCPUs (AMD EPYC, Intel Xeon)."]}